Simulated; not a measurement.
{"formula": "K2Ag3F8", "space_group": "P4/mmm", "property": "magnetic ground state among collinear orders", "method": {"name": "r²SCAN", "program": "dft", "known_error": "On oxides and halides that come out as metals without a U in our tests, it told rightly whether a magnet has a net moment or is an antiferromagnet in 25 of 44, and gave moments to 32 of 38 that have no magnetic order. Its competing phases and elements may have used any of our builds. Put on one zero, their energies agreed within 0.13 meV per atom in nine of ten, but about one magnetic run in fifty ended in another state."}, "notes": ["The moments are spins alone, and a site's is that within a sphere whose radius is about 0.4 of its atom's shortest bond.", "A label such as Ag1 counts that element's sites, in the structure's order.", "Without a U, r²SCAN can turn an insulating oxide or halide with moments into a metal.", "r²SCAN can give a metal moments that are too large, or that the real one lacks, and can choose the wrong order."], "caution": "Some of these results are doubtful; see the notes after them.", "values": {"magnetic_order": "antiferromagnetic", "kind_of_order_is_decided_in_this_method": false, "net_moment_μB_per_formula_unit": 0.0, "site_moments_μB": {"Ag1": [0.22, -0.22], "Ag2": [0.05, -0.05], "F2": [0.06, -0.06]}, "list_of_orders": [{"order": "the ground state's order (spins opposed in all of the Ag1–Ag1 pairs at 4.23 Å and all at 11.62 Å)", "energy_meV_per_magnetic_atom": -14.1}, {"order": "parallel spins", "energy_meV_per_magnetic_atom": -7.4}, {"order": "spins opposed in none of the Ag1–Ag1 pairs at 4.23 Å and all at 11.62 Å", "energy_meV_per_magnetic_atom": -6.7}, {"order": "spins opposed in all of the Ag1–Ag1 pairs at 4.23 Å and none at 11.62 Å", "energy_meV_per_magnetic_atom": -6.4}, {"order": "no moments", "energy_meV_per_magnetic_atom": 0}]}, "structure": {"cell": {"a": 4.23, "c": 11.621}, "sites": [["K", "2g", 0, 0, 0.1988], ["Ag", "1c", 0.5, 0.5, 0], ["Ag", "2h", 0.5, 0.5, 0.3778], ["F", "2f", 0, 0.5, 0], ["F", "2h", 0.5, 0.5, 0.1792], ["F", "4i", 0, 0.5, 0.3627]], "relaxed_in": "r²SCAN", "starting_structure": "a calculated one from the Alexandria database"}, "ground_state": {"method": "r²SCAN", "program": "dft", "energy_above_hull_meV_per_atom": 25}, "notes_on_the_results": {"notes": ["By their coarse meshes of k-points, the list's energies can be several meV off.", "The magnetic order is undecided, since the lowest states are too close to rank with confidence. The values are for one of them. Spins are opposed in all of the Ag1–Ag1 pairs at 4.23 Å and in none at 5.98 Å. The spins form alternating (111) layers, 2.9 Å apart. The pairs that F bridges at over 140° are Ag–F–Ag at 4.23 Å (180°), all opposed.", "This is the lowest state found from nine collinear starts. The list's distances and energies, per magnetic atom, are from rougher runs with fewer k-points, on the structure relaxed from parallel spins. With the full k-points, and relaxed only where that promised a gain, this state lies 2.9 meV per magnetic atom below the state without moments. Relaxing this order promised next to no gain, so its structure is the one to which the parallel start relaxed. The atoms that count as magnetic here are 1/3 of the Ag."]}}